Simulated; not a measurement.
{"material": "amorphous Ca₀.₆Ti₀.₄O₁.₄ on 4H-SiC", "family": "amorphous insulators on GaN and silicon carbide", "design": {"channel": "4H-SiC", "host": "Ca", "guest": "Ti", "share": 0.4, "nitrogen": 0}, "what": "one periodic stack of amorphous Ca₀.₆Ti₀.₄O₁.₄ and 4H-SiC(0001), with two interfaces", "formula": "Ca25Ti17C120H24O71Si120", "method": "Quenched from the melt with the learned potential PET-MAD, and partly relaxed in r²SCAN with the channel's inner planes held. The barriers use this stack's line-up, HSE06 edges for the channel, and dielectric-dependent PBE0 edges for the vibrating glass. The channel is two mirrored halves, whose backs are capped with hydrogen and face each other across a gap.", "check_against_measurements": {"summary": "Barriers for holes were compared with 18 photoemission values from three groups, mostly of simple oxides on GaN. A change of insulator within one group's values was 0.63 eV off, against 1.03 eV for predicting no change, but among the metal oxides alone it was hardly better than predicting no change. Barriers for electrons failed the same check (1.6 eV off, no better than no change), and oxynitrides, the interface's own dipole and the other properties are unchecked.", "properties": {"barrier for holes": {"bar": "missed, with an error in a change of 0.63 eV, where 0.5 was allowed and predicting no change gives 1.03", "least_change_taken_as_resolved": "0.65 eV"}}, "failed": {"barrier for electrons": "an error in a change of 1.63 eV, against a bar of 0.50 and 1.60 for predicting no change"}}, "known_limit": "Against 12 measured cases on GaN and SiC, ten of this method's conduction edges were within about 0.8 eV, as often high as low. MgO's was about 3 eV too low, and that of an oxide of Al and Ti 1.5 eV too high. So a change in the barrier for electrons between insulators was no better than predicting none.", "caveats": ["By our own rule, a cell is partly crystallised if its cations' strongest Bragg peak is over half a perfect crystal's. Glassy ones have 0.15 to 0.4 of it, and some lie between.", "The hybrid's gaps of these glasses can miss those of real films by about 2 eV either way. Silica's is 9.9 eV against a measured 8.9 (Afanas'ev and Stesmans, 2000), and MgO's barriers on GaN are 2.3 eV for holes and 0.1 for electrons, against a measured 1.2 and 2.8 (Supardan and colleagues, 2019)."], "quench_ps": 13.8, "partly_crystallised": false, "strongest_bragg_peak_of_the_cations": 0.288, "barriers_ev": {"electrons": 0.146, "holes": 2.675}, "r2scan_gap_at_one_k_point_ev": 1.354, "largest_force_left_ev_angstrom": 0.201, "structure_from_learned_potential": {"lattice_angstrom": [[9.228, 5.328, 0.0], [-9.228, 5.328, 0.0], [0.0, 0.0, 47.384]], "sites_fractional": [["Si", 0.9971, 0.5001, 0.5798], ["Si", 0.1644, 0.8356, 0.5782], ["Si", 0.9971, 0.998, 0.576], ["Si", 0.1693, 0.3321, 0.5788], ["Si", 0.3308, 0.6701, 0.5801], ["Si", 0.3283, 0.1631, 0.5789], ["Si", 0.4985, 0.5056, 0.577], ["Si", 0.6649, 0.8381, 0.5769], ["Si", 0.505, 0.0073, 0.58], ["Si", 0.6626, 0.3361, 0.5802], ["Si", 0.8267, 0.6666, 0.5775], ["Si", 0.8366, 0.1683, 0.5786], ["C", 0.1636, 0.6676, 0.5659], ["C", 0.334, 0.0012, 0.5656], ["C", 0.1651, 0.1645, 0.5645], ["C", 0.3314, 0.5036, 0.5651], ["C", 0.4978, 0.8362, 0.5657], ["C", 0.495, 0.3333, 0.566], ["C", 0.665, 0.6708, 0.5639], ["C", 0.8325, 0.0018, 0.5643], ["C", 0.6703, 0.1723, 0.5659], ["C", 0.8305, 0.5008, 0.5659], ["C", 0.9965, 0.8312, 0.5644], ["C", 0.0017, 0.3355, 0.5659], ["Si", 0.1661, 0.6666, 0.5258], ["Si", 0.3338, 0.0003, 0.5256], ["Si", 0.1669, 0.1665, 0.525], ["Si", 0.3327, 0.5009, 0.5254], ["Si", 0.499, 0.8336, 0.5256], ["Si", 0.4988, 0.3327, 0.5257], ["Si", 0.6664, 0.6675, 0.5246], ["Si", 0.833, 0.0005, 0.5247], ["Si", 0.6674, 0.1679, 0.5259], ["Si", 0.8329, 0.4997, 0.5257], ["Si", 0.9994, 0.8325, 0.5248], ["Si", 0.0002, 0.334, 0.5258], ["C", 0.1667, 0.5, 0.512], ["C", 0.3333, 0.8333, 0.512], ["C", 0.1667, 1.0, 0.512], ["C", 0.3333, 0.3333, 0.512], ["C", 0.5, 0.6667, 0.512], ["C", 0.5, 0.1667, 0.512], ["C", 0.6667, 0.5, 0.512], ["C", 0.8333, 0.8333, 0.512], ["C", 0.6667, 1.0, 0.512], ["C", 0.8333, 0.3333, 0.512], ["C", 0.0, 0.6667, 0.512], ["C", 0.0, 0.1667, 0.512], ["Si", 0.1667, 0.5, 0.4721], ["Si", 0.3333, 0.8333, 0.4721], ["Si", 0.1667, 1.0, 0.4721], ["Si", 0.3333, 0.3333, 0.4721], ["Si", 0.5, 0.6667, 0.4721], ["Si", 0.5, 0.1667, 0.4721], ["Si", 0.6667, 0.5, 0.4721], ["Si", 0.8333, 0.8333, 0.4721], ["Si", 0.6667, 1.0, 0.4721], ["Si", 0.8333, 0.3333, 0.4721], ["Si", 0.0, 0.6667, 0.4721], ["Si", 0.0, 0.1667, 0.4721], ["C", 0.1667, 0.6667, 0.4588], ["C", 0.3333, 0.0, 0.4588], ["C", 0.1667, 0.1667, 0.4588], ["C", 0.3333, 0.5, 0.4588], ["C", 0.5, 0.8333, 0.4588], ["C", 0.5, 0.3333, 0.4588], ["C", 0.6667, 0.6667, 0.4588], ["C", 0.8333, 0.0, 0.4588], ["C", 0.6667, 0.1667, 0.4588], ["C", 0.8333, 0.5, 0.4588], ["C", 0.0, 0.8333, 0.4588], ["C", 0.0, 0.3333, 0.4588], ["Si", 0.1667, 0.6667, 0.4189], ["Si", 0.3333, 0.0, 0.4189], ["Si", 0.1667, 0.1667, 0.4189], ["Si", 0.3333, 0.5, 0.4189], ["Si", 0.5, 0.8333, 0.4189], ["Si", 0.5, 0.3333, 0.4189], ["Si", 0.6667, 0.6667, 0.4189], ["Si", 0.8333, 0.0, 0.4189], ["Si", 0.6667, 0.1667, 0.4189], ["Si", 0.8333, 0.5, 0.4189], ["Si", 0.0, 0.8333, 0.4189], ["Si", 0.0, 0.3333, 0.4189], ["C", 1.0, 0.5, 0.4058], ["C", 0.1667, 0.8333, 0.4058], ["C", 0.0, 0.0, 0.4058], ["C", 0.1667, 0.3333, 0.4058], ["C", 0.3333, 0.6667, 0.4058], ["C", 0.3333, 0.1667, 0.4058], ["C", 0.5, 0.5, 0.4058], ["C", 0.6667, 0.8333, 0.4058], ["C", 0.5, 1.0, 0.4058], ["C", 0.6667, 0.3333, 0.4058], ["C", 0.8333, 0.6667, 0.4058], ["C", 0.8333, 0.1667, 0.4058], ["Si", 1.0, 0.5, 0.3658], ["Si", 0.1667, 0.8333, 0.3658], ["Si", 0.0, 0.0, 0.3658], ["Si", 0.1667, 0.3333, 0.3658], ["Si", 0.3333, 0.6667, 0.3658], ["Si", 0.3333, 0.1667, 0.3658], ["Si", 0.5, 0.5, 0.3658], ["Si", 0.6667, 0.8333, 0.3658], ["Si", 0.5, 1.0, 0.3658], ["Si", 0.6667, 0.3333, 0.3658], ["Si", 0.8333, 0.6667, 0.3658], ["Si", 0.8333, 0.1667, 0.3658], ["C", 0.1667, 0.6667, 0.3525], ["C", 0.3333, 0.0, 0.3525], ["C", 0.1667, 0.1667, 0.3525], ["C", 0.3333, 0.5, 0.3525], ["C", 0.5, 0.8333, 0.3525], ["C", 0.5, 0.3333, 0.3525], ["C", 0.6667, 0.6667, 0.3525], ["C", 0.8333, 0.0, 0.3525], ["C", 0.6667, 0.1667, 0.3525], ["C", 0.8333, 0.5, 0.3525], ["C", 0.0, 0.8333, 0.3525], ["C", 0.0, 0.3333, 0.3525], ["H", 0.1667, 0.6667, 0.3299], ["H", 0.3333, 0.0, 0.3299], ["H", 0.1667, 0.1667, 0.3299], ["H", 0.3333, 0.5, 0.3299], ["H", 0.5, 0.8333, 0.3299], ["H", 0.5, 0.3333, 0.3299], ["H", 0.6667, 0.6667, 0.3299], ["H", 0.8333, 0.0, 0.3299], ["H", 0.6667, 0.1667, 0.3299], ["H", 0.8333, 0.5, 0.3299], ["H", 0.0, 0.8333, 0.3299], ["H", 0.0, 0.3333, 0.3299], ["Si", 0.0015, 0.5019, 0.0003], ["Si", 0.1662, 0.8362, 0.9996], ["Si", 0.001, 0.0005, 0.9998], ["Si", 0.166, 0.3394, 0.999], ["Si", 0.3328, 0.6695, 0.9995], ["Si", 0.3288, 0.1637, 0.0005], ["Si", 0.5004, 0.4987, 0.9975], ["Si", 0.6642, 0.8327, 0.9989], ["Si", 0.4976, 0.9997, 0.0005], ["Si", 0.6673, 0.3332, 0.0003], ["Si", 0.8333, 0.6607, 0.9986], ["Si", 0.8279, 0.1651, 0.0], ["C", 0.1675, 0.6699, 0.0131], ["C", 0.3317, 0.9995, 0.0138], ["C", 0.1648, 0.1698, 0.0127], ["C", 0.3345, 0.5028, 0.0121], ["C", 0.4991, 0.8334, 0.0132], ["C", 0.4976, 0.332, 0.0126], ["C", 0.6668, 0.6658, 0.012], ["C", 0.8328, 0.9994, 0.0125], ["C", 0.6637, 0.1649, 0.0138], ["C", 0.8342, 0.4987, 0.0138], ["C", 0.999, 0.8328, 0.0126], ["C", 0.9974, 0.3325, 0.013], ["Si", 0.1669, 0.6675, 0.053], ["Si", 0.3331, 0.9998, 0.0533], ["Si", 0.1663, 0.1676, 0.0529], ["Si", 0.334, 0.5007, 0.0525], ["Si", 0.4998, 0.833, 0.053], ["Si", 0.4996, 0.3335, 0.0526], ["Si", 0.6666, 0.6663, 0.0522], ["Si", 0.8333, 0.9997, 0.0527], ["Si", 0.6661, 0.1664, 0.0533], ["Si", 0.8335, 0.4999, 0.0531], ["Si", 0.9996, 0.833, 0.0527], ["Si", 0.9994, 0.333, 0.0529], ["C", 0.1667, 0.5, 0.0663], ["C", 0.3333, 0.8333, 0.0663], ["C", 0.1667, 1.0, 0.0663], ["C", 0.3333, 0.3333, 0.0663], ["C", 0.5, 0.6667, 0.0663], ["C", 0.5, 0.1667, 0.0663], ["C", 0.6667, 0.5, 0.0663], ["C", 0.8333, 0.8333, 0.0663], ["C", 0.6667, 1.0, 0.0663], ["C", 0.8333, 0.3333, 0.0663], ["C", 0.0, 0.6667, 0.0663], ["C", 0.0, 0.1667, 0.0663], ["Si", 0.1667, 0.5, 0.1063], ["Si", 0.3333, 0.8333, 0.1063], ["Si", 0.1667, 1.0, 0.1063], ["Si", 0.3333, 0.3333, 0.1063], ["Si", 0.5, 0.6667, 0.1063], ["Si", 0.5, 0.1667, 0.1063], ["Si", 0.6667, 0.5, 0.1063], ["Si", 0.8333, 0.8333, 0.1063], ["Si", 0.6667, 1.0, 0.1063], ["Si", 0.8333, 0.3333, 0.1063], ["Si", 0.0, 0.6667, 0.1063], ["Si", 0.0, 0.1667, 0.1063], ["C", 0.1667, 0.6667, 0.1196], ["C", 0.3333, 0.0, 0.1196], ["C", 0.1667, 0.1667, 0.1196], ["C", 0.3333, 0.5, 0.1196], ["C", 0.5, 0.8333, 0.1196], ["C", 0.5, 0.3333, 0.1196], ["C", 0.6667, 0.6667, 0.1196], ["C", 0.8333, 0.0, 0.1196], ["C", 0.6667, 0.1667, 0.1196], ["C", 0.8333, 0.5, 0.1196], ["C", 0.0, 0.8333, 0.1196], ["C", 0.0, 0.3333, 0.1196], ["Si", 0.1667, 0.6667, 0.1594], ["Si", 0.3333, 0.0, 0.1594], ["Si", 0.1667, 0.1667, 0.1594], ["Si", 0.3333, 0.5, 0.1594], ["Si", 0.5, 0.8333, 0.1594], ["Si", 0.5, 0.3333, 0.1594], ["Si", 0.6667, 0.6667, 0.1594], ["Si", 0.8333, 0.0, 0.1594], ["Si", 0.6667, 0.1667, 0.1594], ["Si", 0.8333, 0.5, 0.1594], ["Si", 0.0, 0.8333, 0.1594], ["Si", 0.0, 0.3333, 0.1594], ["C", 1.0, 0.5, 0.1726], ["C", 0.1667, 0.8333, 0.1726], ["C", 0.0, 0.0, 0.1726], ["C", 0.1667, 0.3333, 0.1726], ["C", 0.3333, 0.6667, 0.1726], ["C", 0.3333, 0.1667, 0.1726], ["C", 0.5, 0.5, 0.1726], ["C", 0.6667, 0.8333, 0.1726], ["C", 0.5, 1.0, 0.1726], ["C", 0.6667, 0.3333, 0.1726], ["C", 0.8333, 0.6667, 0.1726], ["C", 0.8333, 0.1667, 0.1726], ["Si", 1.0, 0.5, 0.2125], ["Si", 0.1667, 0.8333, 0.2125], ["Si", 0.0, 0.0, 0.2125], ["Si", 0.1667, 0.3333, 0.2125], ["Si", 0.3333, 0.6667, 0.2125], ["Si", 0.3333, 0.1667, 0.2125], ["Si", 0.5, 0.5, 0.2125], ["Si", 0.6667, 0.8333, 0.2125], ["Si", 0.5, 1.0, 0.2125], ["Si", 0.6667, 0.3333, 0.2125], ["Si", 0.8333, 0.6667, 0.2125], ["Si", 0.8333, 0.1667, 0.2125], ["C", 0.1667, 0.6667, 0.2259], ["C", 0.3333, 0.0, 0.2259], ["C", 0.1667, 0.1667, 0.2259], ["C", 0.3333, 0.5, 0.2259], ["C", 0.5, 0.8333, 0.2259], ["C", 0.5, 0.3333, 0.2259], ["C", 0.6667, 0.6667, 0.2259], ["C", 0.8333, 0.0, 0.2259], ["C", 0.6667, 0.1667, 0.2259], ["C", 0.8333, 0.5, 0.2259], ["C", 0.0, 0.8333, 0.2259], ["C", 0.0, 0.3333, 0.2259], ["H", 0.1667, 0.6667, 0.2484], ["H", 0.3333, 0.0, 0.2484], ["H", 0.1667, 0.1667, 0.2484], ["H", 0.3333, 0.5, 0.2484], ["H", 0.5, 0.8333, 0.2484], ["H", 0.5, 0.3333, 0.2484], ["H", 0.6667, 0.6667, 0.2484], ["H", 0.8333, 0.0, 0.2484], ["H", 0.6667, 0.1667, 0.2484], ["H", 0.8333, 0.5, 0.2484], ["H", 0.0, 0.8333, 0.2484], ["H", 0.0, 0.3333, 0.2484], ["Ca", 0.1953, 0.2619, 0.7026], ["O", 0.9919, 0.4971, 0.6146], ["O", 0.2276, 0.2937, 0.8599], ["O", 0.9922, 0.9875, 0.6109], ["O", 0.215, 0.1873, 0.9188], ["Ca", 0.1652, 0.4741, 0.6379], ["Ca", 0.2518, 0.053, 0.7585], ["O", 0.1785, 0.8544, 0.9644], ["O", 0.6349, 0.1751, 0.9176], ["O", 0.7902, 0.6774, 0.709], ["O", 0.4972, 0.4029, 0.8973], ["O", 0.7292, 0.1686, 0.7955], ["Ti", 0.6716, 0.5578, 0.8832], ["O", 0.6058, 0.8377, 0.7894], ["O", 0.808, 0.8356, 0.6555], ["Ti", 0.6578, 0.046, 0.9374], ["Ti", 0.5032, 0.2287, 0.7064], ["O", 0.9273, 0.0841, 0.7841], ["O", 0.6413, 0.5515, 0.846], ["O", 0.4477, 0.6385, 0.7244], ["O", 0.1807, 0.6793, 0.9191], ["O", 0.5154, 0.53, 0.6111], ["Ti", 0.7457, 0.013, 0.8024], ["Ti", 0.8245, 0.5314, 0.7089], ["O", 0.3744, 0.8849, 0.8365], ["Ca", 0.4718, 0.3465, 0.641], ["O", 0.068, 0.0472, 0.7297], ["Ti", 0.3334, 0.4189, 0.7723], ["O", 0.4857, 0.874, 0.9187], ["O", 0.8617, 0.4891, 0.6741], ["O", 0.2371, 0.4872, 0.6841], ["Ca", 0.9945, 0.1749, 0.9372], ["Ti", 0.298, 0.3408, 0.8945], ["Ca", 0.7486, 0.2569, 0.6447], ["O", 0.1709, 0.805, 0.776], ["Ca", 0.4279, 0.3465, 0.83], ["O", 0.4448, 0.8008, 0.678], ["Ti", 0.1422, 0.0211, 0.6362], ["O", 0.326, 0.6771, 0.9641], ["O", 0.0512, 0.0998, 0.6594], ["Ca", 0.8424, 0.4524, 0.9345], ["O", 0.5183, 0.0215, 0.6137], ["Ca", 0.0841, 0.7782, 0.8855], ["O", 0.309, 0.1424, 0.9661], ["O", 0.9044, 0.4948, 0.7857], ["Ca", 0.4914, 0.2903, 0.9398], ["O", 0.6577, 0.8369, 0.9645], ["O", 0.4525, 0.0929, 0.7338], ["Ca", 0.9514, 0.8963, 0.6935], ["Ca", 0.6114, 0.9979, 0.702], ["Ca", 0.8226, 0.8068, 0.9402], ["O", 0.6513, 0.3415, 0.6143], ["Ca", 0.616, 0.277, 0.7734], ["O", 0.3775, 0.2536, 0.6839], ["Ca", 0.7045, 0.6976, 0.8098], ["O", 0.8454, 0.5824, 0.8933], ["O", 0.16, 0.3575, 0.9646], ["O", 0.6722, 0.333, 0.9665], ["O", 0.6769, 0.7159, 0.8987], ["O", 0.0111, 0.9996, 0.9645], ["Ca", 0.0715, 0.1113, 0.8272], ["O", 0.4903, 0.9901, 0.9656], ["Ca", 0.167, 0.5397, 0.7275], ["Ti", 0.1472, 0.4987, 0.9377], ["Ca", 0.9718, 0.6648, 0.6409], ["O", 0.8542, 0.7342, 0.7735], ["Ca", 0.0009, 0.3511, 0.7856], ["O", 0.5167, 0.503, 0.7875], ["Ti", 0.6657, 0.6939, 0.6328], ["O", 0.7865, 0.0197, 0.9155], ["O", 0.3102, 0.1465, 0.6147], ["O", 0.1561, 0.8474, 0.6127], ["Ti", 0.9393, 0.0915, 0.7447], ["O", 0.0126, 0.2833, 0.737], ["O", 0.0191, 0.5108, 0.966], ["O", 0.3276, 0.3057, 0.7436], ["O", 0.5463, 0.5881, 0.6631], ["O", 0.5785, 0.1688, 0.6797], ["O", 0.0161, 0.9125, 0.9114], ["Ti", 0.861, 0.0257, 0.6408], ["O", 0.8403, 0.6481, 0.9647], ["Ti", 0.4304, 0.6305, 0.687], ["O", 0.1837, 0.3241, 0.6124], ["Ti", 0.9806, 0.6679, 0.7689], ["O", 0.7722, 0.9604, 0.7284], ["Ca", 0.6673, 0.7175, 0.7447], ["O", 0.2888, 0.4874, 0.9122], ["O", 0.6639, 0.3792, 0.7265], ["Ca", 0.3566, 0.8719, 0.6412], ["O", 0.848, 0.1559, 0.6133], ["O", 0.9995, 0.3744, 0.9185], ["O", 0.4998, 0.4929, 0.9632], ["O", 0.2193, 0.296, 0.7993], ["O", 0.1292, 0.8949, 0.663], ["Ca", 0.8426, 0.9279, 0.8806], ["Ca", 0.487, 0.0289, 0.8829], ["O", 0.2412, 0.535, 0.7719], ["Ti", 0.3213, 0.8332, 0.9393], ["O", 0.2925, 0.9678, 0.9159], ["Ca", 0.4947, 0.6592, 0.9335], ["O", 0.6742, 0.8467, 0.6123], ["O", 0.3225, 0.675, 0.6145], ["O", 0.3871, 0.1366, 0.7985], ["O", 0.8106, 0.1545, 0.9654], ["O", 0.7866, 0.0816, 0.6671], ["O", 0.4197, 0.1545, 0.8556], ["Ca", 0.3522, 0.7663, 0.7933], ["O", 0.807, 0.6666, 0.6126], ["Ti", 0.3157, 0.0155, 0.8306], ["Ti", 0.1684, 0.0091, 0.9374], ["O", 0.1236, 0.9411, 0.8426], ["O", 0.8154, 0.9785, 0.8357], ["O", 0.9927, 0.6055, 0.731]]}, "structure_after_r2scan": {"lattice_angstrom": [[9.228, 5.328, 0.0], [-9.228, 5.328, 0.0], [0.0, 0.0, 47.384]], "sites_fractional": [["Si", 0.9981, 0.4969, 0.5794], ["Si", 0.1681, 0.8341, 0.5766], ["Si", 0.0019, 0.997, 0.576], ["Si", 0.1614, 0.3256, 0.5796], ["Si", 0.3291, 0.6654, 0.5807], ["Si", 0.3337, 0.1652, 0.5778], ["Si", 0.5023, 0.507, 0.5787], ["Si", 0.6619, 0.8341, 0.5763], ["Si", 0.5024, 0.0036, 0.5796], ["Si", 0.6667, 0.3354, 0.5801], ["Si", 0.831, 0.6689, 0.5773], ["Si", 0.8338, 0.1631, 0.5783], ["C", 0.1644, 0.6646, 0.5656], ["C", 0.3351, 0.0012, 0.5646], ["C", 0.1675, 0.1654, 0.5646], ["C", 0.3299, 0.498, 0.567], ["C", 0.495, 0.8326, 0.5654], ["C", 0.4997, 0.3356, 0.5664], ["C", 0.6665, 0.669, 0.564], ["C", 0.8337, 0.998, 0.5647], ["C", 0.6692, 0.1693, 0.5659], ["C", 0.8328, 0.5014, 0.5661], ["C", 0.9993, 0.8308, 0.5641], ["C", 0.9992, 0.3316, 0.5655], ["Si", 0.1664, 0.6659, 0.5256], ["Si", 0.3341, 0.0003, 0.5251], ["Si", 0.1672, 0.1669, 0.525], ["Si", 0.3324, 0.4995, 0.5261], ["Si", 0.4982, 0.8328, 0.5255], ["Si", 0.4998, 0.3336, 0.5257], ["Si", 0.6664, 0.6668, 0.5247], ["Si", 0.8333, 0.9998, 0.5248], ["Si", 0.6673, 0.1674, 0.5258], ["Si", 0.8333, 0.5001, 0.5257], ["Si", 0.9996, 0.8324, 0.5246], ["Si", 0.9999, 0.3333, 0.5255], ["C", 0.1667, 0.5, 0.512], ["C", 0.3333, 0.8333, 0.512], ["C", 0.1667, 1.0, 0.512], ["C", 0.3333, 0.3333, 0.512], ["C", 0.5, 0.6667, 0.512], ["C", 0.5, 0.1667, 0.512], ["C", 0.6667, 0.5, 0.512], ["C", 0.8333, 0.8333, 0.512], ["C", 0.6667, 1.0, 0.512], ["C", 0.8333, 0.3333, 0.512], ["C", 0.0, 0.6667, 0.512], ["C", 0.0, 0.1667, 0.512], ["Si", 0.1667, 0.5, 0.4721], ["Si", 0.3333, 0.8333, 0.4721], ["Si", 0.1667, 1.0, 0.4721], ["Si", 0.3333, 0.3333, 0.4721], ["Si", 0.5, 0.6667, 0.4721], ["Si", 0.5, 0.1667, 0.4721], ["Si", 0.6667, 0.5, 0.4721], ["Si", 0.8333, 0.8333, 0.4721], ["Si", 0.6667, 1.0, 0.4721], ["Si", 0.8333, 0.3333, 0.4721], ["Si", 0.0, 0.6667, 0.4721], ["Si", 0.0, 0.1667, 0.4721], ["C", 0.1667, 0.6667, 0.4588], ["C", 0.3333, 0.0, 0.4588], ["C", 0.1667, 0.1667, 0.4588], ["C", 0.3333, 0.5, 0.4588], ["C", 0.5, 0.8333, 0.4588], ["C", 0.5, 0.3333, 0.4588], ["C", 0.6667, 0.6667, 0.4588], ["C", 0.8333, 0.0, 0.4588], ["C", 0.6667, 0.1667, 0.4588], ["C", 0.8333, 0.5, 0.4588], ["C", 0.0, 0.8333, 0.4588], ["C", 0.0, 0.3333, 0.4588], ["Si", 0.1667, 0.6667, 0.4189], ["Si", 0.3333, 0.0, 0.4189], ["Si", 0.1667, 0.1667, 0.4189], ["Si", 0.3333, 0.5, 0.4189], ["Si", 0.5, 0.8333, 0.4189], ["Si", 0.5, 0.3333, 0.4189], ["Si", 0.6667, 0.6667, 0.4189], ["Si", 0.8333, 0.0, 0.4189], ["Si", 0.6667, 0.1667, 0.4189], ["Si", 0.8333, 0.5, 0.4189], ["Si", 0.0, 0.8333, 0.4189], ["Si", 0.0, 0.3333, 0.4189], ["C", 1.0, 0.5, 0.4058], ["C", 0.1667, 0.8333, 0.4058], ["C", 0.0, 0.0, 0.4058], ["C", 0.1667, 0.3333, 0.4058], ["C", 0.3333, 0.6667, 0.4058], ["C", 0.3333, 0.1667, 0.4058], ["C", 0.5, 0.5, 0.4058], ["C", 0.6667, 0.8333, 0.4058], ["C", 0.5, 1.0, 0.4058], ["C", 0.6667, 0.3333, 0.4058], ["C", 0.8333, 0.6667, 0.4058], ["C", 0.8333, 0.1667, 0.4058], ["Si", 1.0, 0.5, 0.3658], ["Si", 0.1667, 0.8333, 0.3658], ["Si", 0.0, 0.0, 0.3658], ["Si", 0.1667, 0.3333, 0.3658], ["Si", 0.3333, 0.6667, 0.3658], ["Si", 0.3333, 0.1667, 0.3658], ["Si", 0.5, 0.5, 0.3658], ["Si", 0.6667, 0.8333, 0.3658], ["Si", 0.5, 1.0, 0.3658], ["Si", 0.6667, 0.3333, 0.3658], ["Si", 0.8333, 0.6667, 0.3658], ["Si", 0.8333, 0.1667, 0.3658], ["C", 0.1667, 0.6667, 0.3525], ["C", 0.3333, 0.0, 0.3525], ["C", 0.1667, 0.1667, 0.3525], ["C", 0.3333, 0.5, 0.3525], ["C", 0.5, 0.8333, 0.3525], ["C", 0.5, 0.3333, 0.3525], ["C", 0.6667, 0.6667, 0.3525], ["C", 0.8333, 0.0, 0.3525], ["C", 0.6667, 0.1667, 0.3525], ["C", 0.8333, 0.5, 0.3525], ["C", 0.0, 0.8333, 0.3525], ["C", 0.0, 0.3333, 0.3525], ["H", 0.1667, 0.6667, 0.3299], ["H", 0.3333, 0.0, 0.3299], ["H", 0.1667, 0.1667, 0.3299], ["H", 0.3333, 0.5, 0.3299], ["H", 0.5, 0.8333, 0.3299], ["H", 0.5, 0.3333, 0.3299], ["H", 0.6667, 0.6667, 0.3299], ["H", 0.8333, 0.0, 0.3299], ["H", 0.6667, 0.1667, 0.3299], ["H", 0.8333, 0.5, 0.3299], ["H", 0.0, 0.8333, 0.3299], ["H", 0.0, 0.3333, 0.3299], ["Si", 0.002, 0.5011, 0.0005], ["Si", 0.1671, 0.8354, 0.0001], ["Si", 0.0023, 0.9999, 0.0001], ["Si", 0.1671, 0.3386, 0.9994], ["Si", 0.3338, 0.6686, 0.0002], ["Si", 0.33, 0.163, 0.0011], ["Si", 0.5009, 0.4988, 0.9981], ["Si", 0.6656, 0.8328, 0.9993], ["Si", 0.4987, 0.9989, 0.001], ["Si", 0.668, 0.3325, 0.0006], ["Si", 0.8336, 0.6599, 0.9988], ["Si", 0.8301, 0.1652, 0.0005], ["C", 0.1679, 0.669, 0.0131], ["C", 0.3328, 0.9989, 0.014], ["C", 0.166, 0.1694, 0.0128], ["C", 0.335, 0.5021, 0.0125], ["C", 0.5001, 0.8328, 0.0134], ["C", 0.4985, 0.3318, 0.0127], ["C", 0.6675, 0.6658, 0.0121], ["C", 0.8343, 0.9993, 0.0126], ["C", 0.665, 0.1646, 0.0138], ["C", 0.8349, 0.4981, 0.0138], ["C", 0.9996, 0.8321, 0.0127], ["C", 0.9986, 0.3324, 0.0131], ["Si", 0.1669, 0.6674, 0.0531], ["Si", 0.3333, 0.9996, 0.0535], ["Si", 0.1663, 0.1675, 0.053], ["Si", 0.334, 0.5005, 0.0527], ["Si", 0.4999, 0.8328, 0.0531], ["Si", 0.4996, 0.3333, 0.0528], ["Si", 0.6667, 0.6663, 0.0523], ["Si", 0.8335, 0.9995, 0.0528], ["Si", 0.6663, 0.1662, 0.0533], ["Si", 0.8337, 0.4997, 0.0532], ["Si", 0.9996, 0.8328, 0.0528], ["Si", 0.9995, 0.3329, 0.053], ["C", 0.1667, 0.5, 0.0663], ["C", 0.3333, 0.8333, 0.0663], ["C", 0.1667, 1.0, 0.0663], ["C", 0.3333, 0.3333, 0.0663], ["C", 0.5, 0.6667, 0.0663], ["C", 0.5, 0.1667, 0.0663], ["C", 0.6667, 0.5, 0.0663], ["C", 0.8333, 0.8333, 0.0663], ["C", 0.6667, 1.0, 0.0663], ["C", 0.8333, 0.3333, 0.0663], ["C", 0.0, 0.6667, 0.0663], ["C", 0.0, 0.1667, 0.0663], ["Si", 0.1667, 0.5, 0.1063], ["Si", 0.3333, 0.8333, 0.1063], ["Si", 0.1667, 1.0, 0.1063], ["Si", 0.3333, 0.3333, 0.1063], ["Si", 0.5, 0.6667, 0.1063], ["Si", 0.5, 0.1667, 0.1063], ["Si", 0.6667, 0.5, 0.1063], ["Si", 0.8333, 0.8333, 0.1063], ["Si", 0.6667, 1.0, 0.1063], ["Si", 0.8333, 0.3333, 0.1063], ["Si", 0.0, 0.6667, 0.1063], ["Si", 0.0, 0.1667, 0.1063], ["C", 0.1667, 0.6667, 0.1196], ["C", 0.3333, 0.0, 0.1196], ["C", 0.1667, 0.1667, 0.1196], ["C", 0.3333, 0.5, 0.1196], ["C", 0.5, 0.8333, 0.1196], ["C", 0.5, 0.3333, 0.1196], ["C", 0.6667, 0.6667, 0.1196], ["C", 0.8333, 0.0, 0.1196], ["C", 0.6667, 0.1667, 0.1196], ["C", 0.8333, 0.5, 0.1196], ["C", 0.0, 0.8333, 0.1196], ["C", 0.0, 0.3333, 0.1196], ["Si", 0.1667, 0.6667, 0.1594], ["Si", 0.3333, 0.0, 0.1594], ["Si", 0.1667, 0.1667, 0.1594], ["Si", 0.3333, 0.5, 0.1594], ["Si", 0.5, 0.8333, 0.1594], ["Si", 0.5, 0.3333, 0.1594], ["Si", 0.6667, 0.6667, 0.1594], ["Si", 0.8333, 0.0, 0.1594], ["Si", 0.6667, 0.1667, 0.1594], ["Si", 0.8333, 0.5, 0.1594], ["Si", 0.0, 0.8333, 0.1594], ["Si", 0.0, 0.3333, 0.1594], ["C", 1.0, 0.5, 0.1726], ["C", 0.1667, 0.8333, 0.1726], ["C", 0.0, 0.0, 0.1726], ["C", 0.1667, 0.3333, 0.1726], ["C", 0.3333, 0.6667, 0.1726], ["C", 0.3333, 0.1667, 0.1726], ["C", 0.5, 0.5, 0.1726], ["C", 0.6667, 0.8333, 0.1726], ["C", 0.5, 1.0, 0.1726], ["C", 0.6667, 0.3333, 0.1726], ["C", 0.8333, 0.6667, 0.1726], ["C", 0.8333, 0.1667, 0.1726], ["Si", 1.0, 0.5, 0.2125], ["Si", 0.1667, 0.8333, 0.2125], ["Si", 0.0, 0.0, 0.2125], ["Si", 0.1667, 0.3333, 0.2125], ["Si", 0.3333, 0.6667, 0.2125], ["Si", 0.3333, 0.1667, 0.2125], ["Si", 0.5, 0.5, 0.2125], ["Si", 0.6667, 0.8333, 0.2125], ["Si", 0.5, 1.0, 0.2125], ["Si", 0.6667, 0.3333, 0.2125], ["Si", 0.8333, 0.6667, 0.2125], ["Si", 0.8333, 0.1667, 0.2125], ["C", 0.1667, 0.6667, 0.2259], ["C", 0.3333, 0.0, 0.2259], ["C", 0.1667, 0.1667, 0.2259], ["C", 0.3333, 0.5, 0.2259], ["C", 0.5, 0.8333, 0.2259], ["C", 0.5, 0.3333, 0.2259], ["C", 0.6667, 0.6667, 0.2259], ["C", 0.8333, 0.0, 0.2259], ["C", 0.6667, 0.1667, 0.2259], ["C", 0.8333, 0.5, 0.2259], ["C", 0.0, 0.8333, 0.2259], ["C", 0.0, 0.3333, 0.2259], ["H", 0.1667, 0.6667, 0.2484], ["H", 0.3333, 0.0, 0.2484], ["H", 0.1667, 0.1667, 0.2484], ["H", 0.3333, 0.5, 0.2484], ["H", 0.5, 0.8333, 0.2484], ["H", 0.5, 0.3333, 0.2484], ["H", 0.6667, 0.6667, 0.2484], ["H", 0.8333, 0.0, 0.2484], ["H", 0.6667, 0.1667, 0.2484], ["H", 0.8333, 0.5, 0.2484], ["H", 0.0, 0.8333, 0.2484], ["H", 0.0, 0.3333, 0.2484], ["Ca", 0.257, 0.2635, 0.7011], ["O", 0.9937, 0.4887, 0.6142], ["O", 0.2473, 0.2886, 0.8602], ["O", 0.0172, 0.9933, 0.611], ["O", 0.2235, 0.189, 0.9194], ["Ca", 0.1605, 0.4647, 0.6425], ["Ca", 0.2909, 0.0538, 0.7576], ["O", 0.1802, 0.853, 0.9647], ["O", 0.6457, 0.1722, 0.919], ["O", 0.8524, 0.686, 0.7072], ["O", 0.5077, 0.3996, 0.8974], ["O", 0.7764, 0.1663, 0.7927], ["Ti", 0.6831, 0.5586, 0.8847], ["O", 0.657, 0.8327, 0.7873], ["O", 0.8302, 0.9118, 0.6546], ["Ti", 0.6637, 0.04, 0.939], ["Ti", 0.5724, 0.2293, 0.706], ["O", 0.9712, 0.0702, 0.782], ["O", 0.6643, 0.5581, 0.8472], ["O", 0.5036, 0.6452, 0.7234], ["O", 0.187, 0.6781, 0.9197], ["O", 0.5278, 0.5372, 0.613], ["Ti", 0.7925, 0.0105, 0.8003], ["Ti", 0.8867, 0.5397, 0.709], ["O", 0.4247, 0.8889, 0.8333], ["Ca", 0.4969, 0.3538, 0.6403], ["O", 0.1178, 0.0505, 0.727], ["Ti", 0.3764, 0.4168, 0.7743], ["O", 0.4911, 0.8701, 0.9196], ["O", 0.9281, 0.501, 0.6743], ["O", 0.2873, 0.4866, 0.6836], ["Ca", 0.0011, 0.1748, 0.9372], ["Ti", 0.3088, 0.3414, 0.8953], ["Ca", 0.793, 0.2877, 0.6432], ["O", 0.2261, 0.8202, 0.7755], ["Ca", 0.4581, 0.3434, 0.8327], ["O", 0.4975, 0.8028, 0.6751], ["Ti", 0.1731, 0.009, 0.6337], ["O", 0.3286, 0.6757, 0.9646], ["O", 0.1282, 0.1148, 0.6593], ["Ca", 0.8411, 0.4364, 0.9349], ["O", 0.5076, 0.0143, 0.6132], ["Ca", 0.0925, 0.7747, 0.8877], ["O", 0.3115, 0.1411, 0.9666], ["O", 0.9946, 0.5204, 0.7911], ["Ca", 0.4914, 0.2958, 0.9413], ["O", 0.6618, 0.8394, 0.9647], ["O", 0.499, 0.1125, 0.7362], ["Ca", 0.9894, 0.9085, 0.6902], ["Ca", 0.7168, 0.0, 0.6865], ["Ca", 0.8287, 0.8081, 0.9408], ["O", 0.6663, 0.3456, 0.6143], ["Ca", 0.6407, 0.2619, 0.773], ["O", 0.4561, 0.2729, 0.6853], ["Ca", 0.7442, 0.6856, 0.8086], ["O", 0.8532, 0.5798, 0.8955], ["O", 0.1627, 0.3561, 0.9648], ["O", 0.6713, 0.3309, 0.9669], ["O", 0.6823, 0.7135, 0.8999], ["O", 0.0151, 0.9997, 0.9647], ["Ca", 0.1095, 0.1034, 0.8284], ["O", 0.4917, 0.9878, 0.9661], ["Ca", 0.2161, 0.5306, 0.7276], ["Ti", 0.151, 0.4975, 0.9386], ["Ca", 0.9904, 0.6643, 0.6394], ["O", 0.8973, 0.7211, 0.7727], ["Ca", 0.0544, 0.3509, 0.7867], ["O", 0.5587, 0.4862, 0.7893], ["Ti", 0.6927, 0.7207, 0.6328], ["O", 0.7923, 0.0153, 0.9163], ["O", 0.3284, 0.1565, 0.6135], ["O", 0.1673, 0.8452, 0.6113], ["Ti", 0.9904, 0.0944, 0.7427], ["O", 0.0597, 0.2848, 0.7375], ["O", 0.0202, 0.508, 0.9661], ["O", 0.359, 0.3077, 0.7447], ["O", 0.6101, 0.6072, 0.6646], ["O", 0.6442, 0.1596, 0.6803], ["O", 0.0222, 0.9136, 0.9114], ["Ti", 0.9617, 0.1097, 0.6386], ["O", 0.8398, 0.647, 0.965], ["Ti", 0.4784, 0.6345, 0.6864], ["O", 0.1402, 0.2965, 0.6141], ["Ti", 0.0395, 0.6728, 0.7701], ["O", 0.8316, 0.9639, 0.7232], ["Ca", 0.7245, 0.7277, 0.7427], ["O", 0.2958, 0.4866, 0.9123], ["O", 0.7268, 0.3851, 0.7261], ["Ca", 0.3759, 0.8576, 0.6425], ["O", 0.8427, 0.1472, 0.6129], ["O", 0.0064, 0.373, 0.9185], ["O", 0.4994, 0.4932, 0.9638], ["O", 0.2518, 0.2993, 0.8011], ["O", 0.1558, 0.8824, 0.6621], ["Ca", 0.8435, 0.9253, 0.881], ["Ca", 0.5007, 0.0279, 0.8852], ["O", 0.2955, 0.5399, 0.7718], ["Ti", 0.3267, 0.8331, 0.9403], ["O", 0.2984, 0.9662, 0.9165], ["Ca", 0.4986, 0.6593, 0.9343], ["O", 0.6524, 0.8314, 0.611], ["O", 0.3139, 0.6608, 0.6152], ["O", 0.4196, 0.1375, 0.7978], ["O", 0.8167, 0.1561, 0.9657], ["O", 0.9399, 0.2123, 0.665], ["O", 0.449, 0.149, 0.8545], ["Ca", 0.4021, 0.77, 0.7918], ["O", 0.8253, 0.6859, 0.613], ["Ti", 0.3536, 0.0094, 0.8287], ["Ti", 0.1734, 0.0074, 0.9386], ["O", 0.1625, 0.9303, 0.8409], ["O", 0.8572, 0.9856, 0.8348], ["O", 0.0463, 0.601, 0.7328]]}, "definitions": "The barrier for holes is the channel's valence edge less the insulator's, and that for electrons is the insulator's conduction edge less the channel's. By our own rule, the glass's valence edge passes over one filled level for every 20 anions, which in oxides usually puts it 0.2 to 0.7 eV under the highest, and with nitrogen can put it further. Its conduction edge passes over up to as many empty levels that are spread over fewer than ten atoms.", "run_times": ["r²SCAN and HSE06 on the channel's crystal (8 atoms): 8 s on 16 vCPUs (Intel Xeon).", "melt, quench and vibrations of the glass with PET-MAD, 6 runs (108 atoms): 1,828 to 1,943 s each on 4 vCPUs (AMD EPYC).", "r²SCAN relaxation of the glass in the DFT code, 6 runs (108 atoms): 170 to 753 s each on 16 vCPUs (AMD EPYC, Intel Xeon).", "levels of the glass in the DFT code, once with HSE06 and twice with dielectric-dependent PBE0, 6 runs (108 atoms): 351 to 775 s each on 16 vCPUs (AMD EPYC, Intel Xeon).", "melt and quench of the insulator on the channel with PET-MAD, 10 runs (281 atoms): 707 to 1,510 s each on 16 vCPUs (AMD EPYC, Intel Xeon).", "r²SCAN relaxation of the stack in the DFT code, 10 runs (377 atoms): 262 to 895 s each on 16 vCPUs (AMD EPYC, Intel Xeon)."]}